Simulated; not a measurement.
{"formula": "Zr4W2Ga3C3", "space_group": "C2/c", "property": "Bader charges", "method": {"name": "r²SCAN, with Bader's analysis of the density", "program": "our DFT code", "known_error": "In our tests on over 100 crystals, our DFT code's and VASP's mean charges of an element differed by 0.01 e in the median, and by about 0.3 e at most, in perchlorates, where our DFT code's match a calculation with all the electrons."}, "notes": ["A Bader charge is not an oxidation state: in a salt it's usually smaller, and in an alloy it also counts how the atoms share the space.", "Our own script averages the atoms' charges, and gives any maximum of the density on a bond between two like atoms of a non-metal or metalloid to those atoms.", "Electrons between the atoms, as in an electride, count as an atom's unless the density has a maximum there.", "The values leave out spin–orbit coupling."], "structure": {"cell": {"a": 9.664, "b": 5.593, "c": 13.923, "beta": 103.58}, "sites": [["Zr", "8f", 0.1164, 0.0781, 0.0982], ["Zr", "8f", 0.2141, 0.087, 0.4017], ["W", "8f", 0.0614, 0.4127, 0.9208], ["Ga", "4e", 0, 0.8592, 0.25], ["Ga", "8f", 0.1384, 0.4469, 0.2481], ["C", "4c", 0.25, 0.25, 0], ["C", "8f", 0.0809, 0.2568, 0.5001]], "relaxed_in": "r²SCAN", "starting_structure": "a calculated one from the Open Quantum Materials Database"}, "values": {"mean_charges_e": {"Zr": 1.64, "W": 0.79, "Ga": -0.8, "C": -1.92}, "mean_basin_volumes_Å3": {"Zr": 13.5, "W": 15.9, "Ga": 20.4, "C": 12.1}}, "ground_state": {"method": "r²SCAN", "program": "our DFT code", "energy_above_hull_meV_per_atom": 22, "magnetic_order": "none"}, "run_times": {"this_property": ["Our DFT code, r²SCAN single point with Bader charges (24 atoms, 240 k-points): 78 s on 16 vCPUs (Intel Xeon)."]}}